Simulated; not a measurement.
{"formula": "ZnScInO4", "space_group": "Imma", "property": "refractive index and optical absorption", "method": {"name": "r²SCAN by independent particles, moved to HSE06's gap, without excitons, local fields, phonons or spin–orbit coupling", "program": "dft", "known_error": "In our tests on 54 crystals with direct gaps over 1.2 eV, it missed the refractive index measured below the gap by 3% on average, while Abbe numbers were about a quarter too high, and absorption near the edge was often only half the measured."}, "notes": ["The remaining notes are on the crystal's structure and ground state.", "The gap in r²SCAN is typically 20 to 30% too narrow, by our tests."], "structure": {"cell": {"a": 6.23, "b": 6.253, "c": 8.833}, "sites": [["Zn", "4e", 0, 0.25, 0.6262], ["Sc", "4c", 0.25, 0.25, 0.25], ["In", "4a", 0, 0, 0], ["O", "8h", 0, 0.0201, 0.2472], ["O", "8i", 0.2401, 0.25, 0.0095]], "relaxed_in": "r²SCAN", "starting_structure": "a calculated one from the Alexandria database"}, "values": {"refractive_index_at_long_wavelengths": 1.96, "electronic_permittivity": 3.83, "refractive_index_at_589_nm": 2.0, "refractive_index_at_589_nm_by_polarisation": {"along a": 2.0, "along b": 2.0, "along c": 1.99}, "birefringence_at_long_wavelengths": 0.009, "birefringence_at_589_nm": 0.009, "abbe_number": 32, "onset_of_direct_absorption_at_1_per_μm_eV": 4.23, "onset_above_band_gap_eV": 0.17, "onset_of_direct_absorption_at_10_per_μm_eV": 5.09, "direct_absorption_at_589_nm_per_μm": 0, "efficiency_of_an_ideal_solar_cell_0.5_μm_thick_by_direct_absorption_percent": 0.0}, "ground_state": {"method": "r²SCAN", "program": "dft", "energy_above_hull_meV_per_atom": 57, "magnetic_order": "none"}, "notes_on_the_results": {"notes": ["Every transition is moved up by 1.03 eV, which makes the least direct gap 4.15 eV, as in HSE06. The band gap in HSE06 is 4.06 eV, and without phonons nothing is absorbed between the two.", "The transition across r²SCAN's least direct gap, at Γ, is allowed: its Kane energy 2|p|²/m is 1.84 eV, as a mean over polarisations (5.5 along a, 0.00 along b and 0.00 along c). That is summed over the 3 transitions within about 0.03 eV of the lowest. Another strong transition lies only 0.13 eV higher, and isn't counted.", "Some polarisation reaches 1 per μm at 4.19 eV, and at 4.27 eV all of them do, a spread of 0.08 eV. By axis, it is first reached at 4.19 eV along a, 4.27 eV along b and 4.25 eV along c.", "Up to 11 eV, the mean ε₂, smoothed, has peaks of 4.6 at 7.3 eV, 4.4 at 8.0 eV and 5.2 at 9.9 eV.", "The onsets share the error of HSE06's gap. In our tests on crystals other than halides to which it gave 4 to 6 eV, HSE06 missed 14 measured band gaps by 0.4 eV on average, nearly always too narrow, and 28 edges of absorption by as much, either way."]}, "run_times": {"this_property": ["HSE06 single point with band energies (14 atoms, 3×3×3 k-mesh, bands at 7 k-points): 15 s on 16 vCPUs (AMD EPYC).", "r²SCAN single point with independent-particle optics, 2 runs (14 atoms, 5×5×5 k-mesh): 17 s (1 k-point for the optics, 32 empty bands) and 3.1 min (50 empty bands) on 4 vCPUs (AMD EPYC).", "Together these used 18 vCPU-minutes."]}}